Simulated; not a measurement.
{"formula": "ZnMn2GaO6", "space_group": "P1", "property": "dielectric response", "method": {"name": "PBEsol+U (U = 3.9 eV on Mn) perturbation theory, at 0 K", "program": "dft", "known_error": "In our tests of PBEsol on magnetic insulators, nearly all with a U, the electronic permittivity was typically 17% above the measured one (17 crystals, whose mean errors ran from 5 to 40%), and the static one typically 15% off, mostly too high, and at worst by about 43% (19, many measured at room temperature)."}, "notes": ["The remaining notes are on the crystal's structure and ground state.", "In our tests on oxides, the gap in r²SCAN with a U missed measured ones by 0.5 eV on average, and was about as often too wide as too narrow.", "r²SCAN+U can choose the wrong magnetic order, or give one to a crystal that really has none."], "structure": {"cell": {"a": 4.926, "b": 5.023, "c": 5.25, "alpha": 116.25, "beta": 89.98, "gamma": 118.61}, "sites": [["Zn", "1a", 0, 0, 0], ["Mn", "1a", 0.2701, 0.5363, 0.8354], ["Mn", "1a", 0.7782, 0.5542, 0.3584], ["Ga", "1a", 0.4775, 0.9546, 0.4499], ["O", "1a", 0.0602, 0.7175, 0.1374], ["O", "1a", 0.1692, 0.7248, 0.6263], ["O", "1a", 0.4066, 0.4644, 0.1389], ["O", "1a", 0.5422, 0.4151, 0.6179], ["O", "1a", 0.6732, 0.0879, 0.1572], ["O", "1a", 0.8593, 0.0189, 0.6206]], "relaxed_in": "r²SCAN+U (U = 1.7 eV on Mn)", "starting_structure": "a calculated one from the Alexandria database"}, "values": {"static_permittivity": null, "electronic_permittivity": null, "ionic_permittivity": null, "refractive_index": null, "principal_refractive_indices": null, "birefringence": null, "reflectance_below_the_gap": null, "electronic_polarisability_Å3_per_formula_unit": null, "static_permittivity_tensor": null, "electronic_permittivity_tensor": null, "born_charges_e": null, "infrared_active_frequencies_cm-1": null, "permittivity_that_each_adds": null, "other_optical_frequencies_cm-1": null, "highest_polar_longitudinal_frequency_cm-1": null}, "ground_state": {"method": "r²SCAN+U", "program": "dft", "energy_above_hull_meV_per_atom": 56, "magnetic_order": "ferromagnetic"}, "notes_on_the_results": {"notes": ["No permittivity is given. In r²SCAN+U the gap is under 0.3 eV, so the crystal was relaxed again in PBEsol+U, with a U of 3.9 eV on Mn. These results are for that crystal, and the structure that is given is the one from which it began. The new cell is 0.4% larger. In PBEsol+U the crystal has no gap, so it screens a steady field completely.", "The remaining notes are on the crystal's structure and ground state.", "The gap depends on the magnetic order: on the k-points of the final runs in r²SCAN+U, an order with opposed spins at +9.2 meV per Mn has a gap about 0.5 eV wider than the given order's."]}, "run_times": {"this_property": ["PBEsol+U single point, 12 runs (10 atoms, spin-polarised): from 7 s (48 k-points, light settings) to 30 s (120 k-points) on 4 vCPUs (Intel Xeon), summing to 3.8 min.", "PBEsol+U single point (10 atoms, 900 k-points, spin-polarised): 69 s on 16 vCPUs (Intel Xeon).", "PBEsol+U search for the lowest filling of the orbitals, 2 runs (10 atoms, 3×3×3 k-mesh, spin-polarised, light settings): 15 to 16 s each on 4 vCPUs (Intel Xeon).", "PBEsol+U relaxation, 2 runs (10 atoms, spin-polarised): 36 s (432 k-points, 3 steps) and 38 s (210 k-points, 7 steps) on 16 vCPUs (Intel Xeon).", "PBEsol+U single point with band energies, 5 runs (10 atoms, 900 k-points, spin-polarised): from 27 s (bands at 38 k-points) to 93 s (bands at 532 k-points) on 16 vCPUs, summing to 4.4 min.", "Together these used 2.1 vCPU-hours."]}}